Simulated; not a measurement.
{"material": "amorphous SiO₂/largely crystalline HfO₂ with an oxide layer of 75% Te and 25% Dy", "family": "dipole layers between amorphous silica and largely crystalline hafnia", "design": {"dopant": "Te", "codopant": "Dy", "share": 25}, "added_cations_1e14_per_cm2": {"Dy": 1.81, "Te": 5.44}, "method": "Learned potentials made this structure. NEP89 quenched the two films, and PET-MAD relaxed them, and then, with every mass set to 25 u, melted the middle of the stack at 5000 K, held it at 3200 K for 4.5 ps, cooled it to 1400 K in 9 ps and then to 100 K, and relaxed it. r²SCAN in our DFT code at 500 eV (PAW, Γ point, dipole correction) then relaxed it for up to 12 steps, towards 0.12 eV/Å. Atoms tagged 0 stayed where the potentials put them, and those tagged 2 moved as one body. The undoped stacks' and crystalline oxides' values were calculated beforehand in our DFT code, with the same PAW files. A threshold shift is the vacuum step of a blank, which is the same stack with a layer of HfO₂, less this stack's. The learned potential is poor for open 4f shells, so it melted Y in place of Dy, and only the DFT relaxation tells the two apart. There Dy is trivalent, with its 4f electrons held in the core, so their levels are left out of the gap.", "check_against_measurements": "This method missed its check: for six elements, differences between mean shifts were 0.32 V off, where 0.25 was allowed and predicting no change gives 0.44. That supports a large change's direction, and not its size. The other quantities are unchecked. Measured with Dy alone, in other stacks: about −0.25 V from a 1 nm cap, of which an unknown share reached the interface (Van Elshocht et al., Journal of Vacuum Science and Technology B 27, 209, 2009). No measured shift was compared for Te.", "limits": "There is no silicon channel, gate metal or fixed charge, and the layer was put at the interface by hand. The potentials have no explicit long-range electrostatics. PET-MAD's energies favour large dipoles more than r²SCAN's do, so it probably exaggerates differences between layers. The slab's free faces can set its gap. The melt's height is fixed by an assumed volume for each oxide, which the added thickness mostly repeats.", "note": "This is one small glass. Its step scatters from glass to glass by 0.6 to 1.2 V, depending on the layer, so only the mean of many is a prediction. A state's shares are as our DFT code divides it among the atoms, and another division would give other shares.", "caution": "Some of these results are doubtful; see the notes after them.", "zero_of_the_shifts": "The blank only adds HfO₂ to HfO₂, which should shift nothing, yet its vacuum step lies 0.26 ± 0.05 V from that of the stack with no layer, for an unknown cause. So the zero of these shifts is unsure by about that much, and those from the blank were mostly more negative than the measured ones.", "threshold_shift_of_all_cells_V": {"mean": -0.775, "standard_error": 0.076, "cells": 127, "mean_from_the_stack_with_no_layer": -0.503}, "r2SCAN": {"vacuum_step_hafnia_less_silica_eV": -2.263, "slab_gap_eV": 3.293, "highest_filled_state_shares": {"Si": 0.01, "O": 0.86, "Hf": 0.01, "Te": 0.12, "Dy": 0.0}, "lowest_empty_state_shares": {"Si": 0.01, "O": 0.45, "Hf": 0.05, "Te": 0.48, "Dy": 0.02}, "threshold_shift_V": 0.783, "largest_force_left_eV_per_angstrom": 0.088, "dopants": {"Dy": {"effective_coordination_number": 5.12, "oxygen_bond_angstrom": 2.242, "share_of_its_oxygens_on_Si": 0.45, "share_of_its_oxygens_on_Hf": 0.36}, "Te": {"effective_coordination_number": 3.21, "oxygen_bond_angstrom": 1.923, "share_of_its_oxygens_on_Si": 0.16, "share_of_its_oxygens_on_Hf": 0.63}}, "Si_O_Si_bridges": 44, "oxygens_on_one_Si": 8, "O_O_bonds": 0}, "structure_from_the_learned_potentials": {"cell_angstrom": [10.5, 10.5, 30.0], "elements": "Si O Si O O O O O O Si O O Si O O O Si O O O Si O O O Si O O O O O Si O Si Si Si Si Si Si O O O O O Si Si O O O Si O O Si O Si Si O O Si O Si O O O O Si O O O O O Si O O Hf O O O O O O O O Hf Hf O Hf O O Hf O O O O O O O O O Hf Hf Hf Hf Hf Hf Hf O Hf O O O O O Hf Hf Hf Hf O O O Hf O O O Hf O O O Hf O O O O O Hf Hf O O O O Hf O Hf O O O Te O Te O O Te Dy O O O O O O O O O Dy O Te Te Te O", "tags": "00101001100001000111111100000101000011100011011011010110011001000110111021122122111211212121211222121211122111121121221122221122221212211212122111111111111111111111111", "positions_angstrom": [[4.132, 8.754, 6.052], [2.688, 8.373, 5.35], [3.469, 7.216, 15.267], [7.721, 10.191, 6.413], [5.887, 4.188, 13.392], [3.812, 10.216, 6.66], [1.936, 1.716, 6.17], [5.675, 9.474, 10.683], [5.607, 7.104, 11.344], [5.612, 3.394, 6.764], [0.353, 2.418, 8.26], [10.269, 0.332, 6.766], [8.254, 7.881, 8.587], [9.518, 3.097, 10.385], [8.756, 3.938, 8.022], [3.432, 5.638, 8.47], [9.342, 2.672, 8.853], [1.72, 1.833, 10.84], [1.676, 10.433, 12.835], [3.99, 3.118, 10.245], [4.572, 8.305, 10.991], [2.746, 5.604, 12.197], [0.61, 5.246, 17.333], [3.635, 8.708, 12.247], [0.407, 1.832, 6.722], [3.043, 1.366, 8.44], [9.001, 9.326, 8.57], [4.945, 4.82, 6.34], [0.233, 7.231, 5.671], [2.534, 8.433, 14.553], [9.237, 6.753, 6.11], [3.57, 7.909, 9.799], [8.638, 3.799, 6.395], [2.546, 6.866, 9.095], [3.883, 5.871, 6.915], [1.753, 7.31, 6.197], [2.196, 8.851, 12.967], [7.05, 4.412, 12.322], [6.148, 1.618, 10.301], [9.83, 2.774, 5.894], [2.514, 5.866, 6.02], [5.71, 3.415, 8.368], [0.17, 4.966, 12.004], [1.663, 1.618, 12.486], [7.04, 8.724, 6.194], [5.687, 0.656, 12.825], [2.694, 2.531, 13.31], [8.46, 1.379, 8.375], [5.599, 3.106, 9.936], [0.154, 2.296, 12.729], [4.424, 7.41, 6.94], [7.216, 7.284, 11.511], [5.634, 8.903, 5.39], [1.33, 6.135, 11.717], [9.865, 3.5, 11.916], [9.16, 6.843, 7.733], [8.917, 5.226, 5.682], [3.111, 1.753, 10.022], [7.995, 7.426, 10.103], [3.354, 1.25, 6.871], [6.888, 8.104, 7.715], [7.608, 8.471, 12.6], [7.098, 3.296, 6.098], [4.581, 2.198, 6.36], [8.854, 0.055, 7.526], [3.86, 0.613, 10.884], [6.456, 4.146, 10.811], [1.863, 7.658, 7.817], [7.656, 5.934, 12.264], [0.278, 0.423, 17.866], [5.448, 0.492, 11.236], [8.114, 7.74, 5.447], [9.127, 1.398, 24.596], [6.061, 0.462, 14.767], [0.429, 6.353, 20.056], [6.318, 1.395, 24.646], [9.128, 4.9, 24.593], [7.877, 8.396, 21.016], [1.388, 3.146, 22.834], [3.883, 8.396, 24.597], [2.789, 6.549, 19.001], [6.252, 6.621, 16.626], [1.53, 8.168, 19.468], [10.422, 10.144, 24.223], [5.251, 4.755, 20.431], [4.158, 3.151, 20.478], [3.878, 1.402, 24.592], [8.297, 4.907, 20.921], [7.755, 1.397, 23.123], [5.401, 7.302, 19.25], [3.919, 6.646, 22.637], [7.819, 2.699, 18.823], [9.134, 8.398, 24.596], [10.295, 1.191, 20.43], [3.029, 8.358, 20.942], [3.875, 4.9, 24.598], [6.317, 4.896, 24.647], [3.913, 3.153, 22.637], [9.623, 7.076, 16.892], [5.172, 6.647, 24.223], [6.54, 1.179, 18.77], [2.507, 4.898, 23.121], [8.926, 2.99, 20.402], [8.988, 6.773, 20.461], [4.155, 6.385, 20.522], [6.638, 3.147, 22.833], [10.425, 6.647, 24.218], [2.656, 1.471, 20.91], [6.761, 0.947, 16.683], [4.953, 2.462, 18.198], [0.76, 8.258, 17.473], [9.164, 3.146, 22.639], [1.506, 4.931, 19.182], [1.336, 1.608, 19.242], [7.755, 4.897, 23.122], [3.887, 10.315, 20.477], [9.167, 10.145, 22.639], [1.068, 4.897, 24.644], [1.139, 7.693, 12.393], [8.958, 10.138, 20.48], [1.068, 1.396, 24.65], [6.324, 8.398, 24.648], [6.641, 10.146, 22.831], [5.168, 3.147, 24.221], [9.415, 5.609, 15.459], [8.637, 6.826, 18.507], [6.643, 6.648, 22.836], [5.175, 10.145, 24.221], [1.391, 10.147, 22.834], [3.918, 10.144, 22.64], [4.424, 1.465, 15.501], [9.168, 6.648, 22.636], [9.682, 2.851, 16.329], [2.51, 8.398, 23.123], [2.504, 1.397, 23.124], [5.217, 1.433, 20.512], [2.698, 4.862, 20.999], [1.394, 6.649, 22.829], [0.127, 10.212, 15.383], [10.418, 3.146, 24.223], [2.283, 10.107, 19.198], [7.76, 8.397, 23.124], [1.075, 8.395, 24.646], [5.083, 9.981, 18.923], [8.421, 3.586, 12.659], [3.791, 2.717, 16.746], [3.871, 7.939, 16.756], [1.483, 10.027, 16.617], [0.188, 3.414, 19.458], [2.239, 1.681, 17.151], [8.936, 9.978, 12.819], [3.744, 4.5, 13.613], [8.12, 10.366, 18.68], [2.73, 3.296, 18.974], [2.714, 5.795, 15.289], [10.373, 8.712, 20.345], [8.378, 0.459, 11.441], [8.39, 8.173, 15.87], [7.815, 1.323, 21.026], [1.376, 6.391, 10.1], [5.949, 9.026, 15.071], [8.942, 0.769, 16.537], [8.081, 0.388, 14.375], [0.206, 4.251, 15.698], [6.745, 7.269, 14.875], [5.619, 8.255, 17.66], [4.796, 6.828, 14.38]]}, "structure_after_r2SCAN": {"cell_angstrom": [10.5, 10.5, 30.0], "elements": "Si O Si O O O O O O Si O O Si O O O Si O O O Si O O O Si O O O O O Si O Si Si Si Si Si Si O O O O O Si Si O O O Si O O Si O Si Si O O Si O Si O O O O Si O O O O O Si O O Hf O O O O O O O O Hf Hf O Hf O O Hf O O O O O O O O O Hf Hf Hf Hf Hf Hf Hf O Hf O O O O O Hf Hf Hf Hf O O O Hf O O O Hf O O O Hf O O O O O Hf Hf O O O O Hf O Hf O O O Te O Te O O Te Dy O O O O O O O O O Dy O Te Te Te O", "tags": "00101001100001000111111100000101000011100011011011010110011001000110111021122122111211212121211222121211122111121121221122221122221212211212122111111111111111111111111", "positions_angstrom": [[4.132, 8.754, 6.052], [2.688, 8.373, 5.35], [3.209, 6.852, 15.153], [7.721, 10.191, 6.413], [5.888, 4.143, 13.372], [3.812, 10.216, 6.66], [1.936, 1.716, 6.17], [5.671, 9.32, 10.702], [5.574, 6.946, 11.34], [5.612, 3.394, 6.764], [0.353, 2.418, 8.26], [10.269, 0.332, 6.766], [8.254, 7.881, 8.587], [9.476, 3.004, 10.4], [8.756, 3.938, 8.022], [3.432, 5.638, 8.47], [9.342, 2.672, 8.853], [1.725, 1.725, 10.864], [1.621, 10.262, 12.819], [4.01, 3.002, 10.314], [4.556, 8.181, 11.033], [2.73, 5.465, 12.059], [0.272, 4.686, 17.041], [3.63, 8.574, 12.308], [0.407, 1.832, 6.722], [3.043, 1.366, 8.44], [9.001, 9.326, 8.57], [4.945, 4.82, 6.34], [0.233, 7.231, 5.671], [2.35, 8.141, 14.484], [9.237, 6.753, 6.11], [3.529, 7.888, 9.845], [8.638, 3.799, 6.395], [2.546, 6.866, 9.095], [3.883, 5.871, 6.915], [1.753, 7.31, 6.197], [2.13, 8.673, 12.913], [7.071, 4.258, 12.304], [6.093, 1.447, 10.144], [9.83, 2.774, 5.894], [2.514, 5.866, 6.02], [5.71, 3.415, 8.368], [0.166, 4.828, 11.976], [1.626, 1.441, 12.488], [7.04, 8.724, 6.194], [5.575, 0.589, 12.74], [2.639, 2.31, 13.385], [8.46, 1.379, 8.375], [5.599, 2.975, 9.9], [0.12, 2.141, 12.71], [4.424, 7.41, 6.94], [7.193, 7.122, 11.452], [5.634, 8.903, 5.39], [1.304, 5.999, 11.619], [9.856, 3.377, 11.913], [9.16, 6.843, 7.733], [8.917, 5.226, 5.682], [3.107, 1.658, 10.027], [7.98, 7.377, 10.078], [3.354, 1.25, 6.871], [6.888, 8.104, 7.715], [7.547, 8.272, 12.578], [7.098, 3.296, 6.098], [4.581, 2.198, 6.36], [8.854, 0.055, 7.526], [3.832, 0.448, 10.802], [6.511, 3.919, 10.814], [1.863, 7.658, 7.817], [7.702, 5.758, 12.119], [-0.108, -0.173, 17.687], [5.43, 0.364, 11.148], [8.114, 7.74, 5.447], [8.725, 0.788, 24.306], [5.783, -0.03, 14.611], [0.056, 5.763, 19.777], [5.916, 0.785, 24.356], [8.726, 4.29, 24.303], [7.495, 7.802, 20.729], [0.986, 2.536, 22.544], [3.481, 7.786, 24.307], [2.42, 5.952, 18.719], [5.966, 6.092, 16.374], [1.16, 7.571, 19.182], [10.02, 9.534, 23.932], [4.846, 4.138, 20.147], [3.742, 2.549, 20.192], [3.476, 0.792, 24.302], [7.908, 4.313, 20.638], [7.353, 0.787, 22.833], [5.079, 6.7, 19.048], [3.517, 6.035, 22.347], [7.48, 2.126, 18.526], [8.731, 7.788, 24.306], [9.899, 0.622, 20.202], [2.644, 7.753, 20.66], [3.473, 4.29, 24.307], [5.915, 4.286, 24.357], [3.51, 2.543, 22.347], [9.285, 6.538, 16.638], [4.77, 6.036, 23.932], [6.165, 0.632, 18.567], [2.104, 4.288, 22.831], [8.546, 2.407, 20.127], [8.612, 6.179, 20.17], [3.769, 5.78, 20.238], [6.236, 2.537, 22.543], [10.022, 6.037, 23.928], [2.259, 0.867, 20.646], [6.416, 0.525, 16.468], [4.478, 1.783, 17.958], [0.428, 7.69, 17.208], [8.762, 2.535, 22.349], [1.122, 4.344, 18.88], [0.932, 1.038, 19.009], [7.352, 4.287, 22.832], [3.51, 9.711, 20.198], [8.765, 9.535, 22.348], [0.666, 4.287, 24.354], [1.093, 7.548, 12.283], [8.583, 9.536, 20.188], [0.665, 0.786, 24.36], [5.922, 7.788, 24.358], [6.239, 9.536, 22.54], [4.765, 2.537, 23.93], [9.063, 5.104, 15.194], [8.264, 6.274, 18.236], [6.241, 6.038, 22.546], [4.773, 9.535, 23.931], [0.989, 9.537, 22.544], [3.515, 9.533, 22.349], [3.965, 0.574, 15.395], [8.765, 6.038, 22.346], [9.371, 2.375, 16.066], [2.108, 7.788, 22.832], [2.102, 0.787, 22.833], [4.812, 0.845, 20.276], [2.301, 4.264, 20.718], [0.992, 6.038, 22.538], [-0.222, 9.733, 15.191], [10.016, 2.535, 23.933], [1.932, 9.522, 18.922], [7.357, 7.787, 22.834], [0.672, 7.785, 24.355], [4.772, 9.366, 18.698], [8.438, 3.446, 12.714], [3.413, 2.02, 16.416], [3.662, 7.503, 16.641], [1.132, 9.517, 16.403], [-0.208, 2.84, 19.194], [1.77, 1.169, 16.856], [8.804, 9.787, 12.718], [3.68, 4.323, 13.481], [7.72, 9.794, 18.41], [2.309, 2.699, 18.715], [2.436, 5.447, 15.131], [9.997, 8.118, 20.058], [8.131, 0.303, 11.423], [8.086, 7.666, 15.659], [7.401, 0.721, 20.717], [1.338, 6.305, 10.02], [5.697, 8.555, 14.883], [8.609, 0.35, 16.375], [7.837, -0.021, 14.273], [-0.144, 3.758, 15.381], [6.464, 6.802, 14.664], [5.412, 7.698, 17.512], [4.496, 6.457, 14.215]]}, "notes_on_the_results": {"known_limit": "Where our DFT code holds a lanthanide's 4f shell in the core, it uses pslibrary's PAW files with an added f projector. That projector was set by agreement with VASP, so a repeat in VASP isn't wholly independent. "}, "run_times": ["melt and quench of 2 cells with the learned potential PET-MAD, 64 runs (167 atoms): 2,079 to 9,464 s each on 4 vCPUs (AMD EPYC, Intel Xeon).", "r²SCAN relaxation in our DFT code, 127 runs (167 atoms): 166 to 764 s each on 16 vCPUs (AMD EPYC, Intel Xeon).", "HSE06 single point in our DFT code, 4 runs (167 atoms): 463 to 773 s each on 16 vCPUs (AMD EPYC)."]}